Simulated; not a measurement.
{"formula": "Sc2Rh", "space_group": "Fddd", "property": "Bader charges", "method": {"name": "r²SCAN, with Bader's analysis of the density", "program": "our DFT code", "known_error": "In our tests on over 100 crystals, our DFT code's and VASP's mean charges of an element differed by 0.01 e in the median, and by about 0.3 e at most, in perchlorates, where our DFT code's match a calculation with all the electrons."}, "notes": ["Sites are numbered by element in the order of the structure's list, and are given only where an element's atoms differ by 0.05 e or more.", "A Bader charge is not an oxidation state: in a salt it's usually smaller, and in an alloy it also counts how the atoms share the space.", "Our own script averages the atoms' charges, and gives any maximum of the density on a bond between two like atoms of a non-metal or metalloid to those atoms.", "Electrons between the atoms, as in an electride, count as an atom's unless the density has a maximum there."], "caution": "The crystal's structure or ground state is in some doubt; see the notes after the results.", "values": {"mean_charges_e": {"Sc": 1.23, "Rh": -2.46}, "charges_of_unlike_sites_e": {"Sc1": 1.29, "Sc2": 1.17}, "mean_basin_volumes_Å3": {"Sc": 14.5, "Rh": 31.0}}, "structure": {"origin_choice": 2, "cell": {"a": 5.179, "b": 10.278, "c": 18.044}, "sites": [["Sc", "16f", 0.125, 0.2817, 0.125], ["Sc", "16g", 0.125, 0.125, 0.5356], ["Rh", "16g", 0.125, 0.125, 0.2485]], "relaxed_in": "r²SCAN", "starting_structure": "a calculated one, made by putting other elements into a structure from the Materials Project or the Crystallography Open Database and relaxing it with the learned potential PET-OMat"}, "ground_state": {"method": "r²SCAN", "program": "our DFT code", "energy_above_hull_meV_per_atom": 42, "magnetic_order": "ferromagnetic", "kind_of_order_is_decided_in_this_method": false}, "notes_on_the_results": {"notes": ["The remaining notes are on the crystal's structure and ground state.", "Another structure of this formula, one built by analogy with a form of Sc₂Ir, in space group Fd-3m, lies 15 meV per atom below the crystal.", "The magnetic order is undecided, since the lowest states are too close to rank with confidence. DFT often gives a metal weak moments that the real one lacks, so this one's may not be real."]}, "run_times": {"this_property": ["Our DFT code, r²SCAN single point with Bader charges (12 atoms, 480 k-points, spin-polarised): 72 s on 16 vCPUs (Intel Xeon)."]}}